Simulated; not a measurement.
{"formula": "SnV4S8", "space_group": "F-43m", "property": "magnetic ordering temperature, exchange couplings and magnons", "method": {"name": "r²SCAN linear response, with a classical Monte Carlo", "program": "The DFT code and UppASD 6.0.2"}, "notes": ["These values belong to the calculated collinear order, which may well not be the real one, and another order would have others.", "The spins are turned slightly, with all the electrons free to relax, and the energy is mapped on E = −Σ J e·e over pairs of unit vectors, so a positive J favours parallel spins.", "The model leaves out anisotropy, which can hold a collinear order against a small gain.", "The Curie–Weiss temperature is much rougher than an ordering temperature, and can have the wrong sign where couplings compete.", "A coupling's neighbours are the number of such pairs that an atom of its first site has, on average.", "With the same couplings, quantum spins S would have mean-field and Curie–Weiss temperatures (S + 1)/S times as large as these classical ones.", "The values leave out spin–orbit coupling.", "The remaining notes are on the crystal's structure and ground state.", "r²SCAN can choose the wrong magnetic order, or give one to a crystal that really has none."], "caution": "Some of these results are doubtful; see the notes after them.", "structure": {"cell": {"a": 9.986}, "sites": [["Sn", "4a", 0, 0, 0], ["V", "16e", 0.3924, 0.3924, 0.3924], ["S", "16e", 0.1396, 0.1396, 0.1396], ["S", "16e", 0.6236, 0.6236, 0.6236]], "relaxed_in": "r²SCAN", "starting_structure": "a calculated one, made by putting other elements into a structure from the Materials Project or the Crystallography Open Database and relaxing it with the learned potential PET-OMat"}, "values": {"neel_temperature_K": null, "mean_field_temperature_K": null, "curie_weiss_temperature_K": 307, "model_keeps_the_order": false, "magnon_bandwidth_meV": null, "mean_spins_with_what_they_induce_μB": {"V": 1.63}, "chief_couplings": [{"pair": "V–V", "distance_Å": 3.04, "neighbours": 1, "spins": "parallel", "J_meV": 90.6}, {"pair": "V–V", "distance_Å": 3.04, "neighbours": 2, "spins": "opposed", "J_meV": -14.3}, {"pair": "V–V", "distance_Å": 4.02, "neighbours": 2, "spins": "parallel", "J_meV": 3.9}, {"pair": "V–V", "distance_Å": 4.02, "neighbours": 1, "spins": "parallel", "J_meV": 1.7}, {"pair": "V–V", "distance_Å": 6.13, "neighbours": 4, "spins": "parallel", "J_meV": 1.2}, {"pair": "V–V", "distance_Å": 6.13, "neighbours": 8, "spins": "opposed", "J_meV": 0.1}]}, "ground_state": {"method": "r²SCAN", "program": "dft", "energy_above_hull_meV_per_atom": 12, "magnetic_order": "antiferromagnetic"}, "notes_on_the_results": {"notes": ["With all its spins parallel, the crystal lies 45 meV per spin above this order in r²SCAN, which is far more than in the model. So its spins don't follow the model, and none of these values can be relied on.", "In this calculation it is an insulator, with a gap of 0.28 eV. That is judged on a k-mesh, between whose points so narrow a gap may close.", "All of one atom's couplings add up to: V +132 meV. In such a sum each counts as positive where it favours this order. The model fades them out between 7 and 14 Å, and each sum is of the faded ones, though the chief couplings are given whole. Pairs that the crystal's symmetry relates have different couplings in this order, which no Heisenberg model on a rigid lattice would give. One cause may be that the order strains the cell, so that the pairs' lengths differ from those listed by up to 0.06 Å. The couplings are therefore averaged for all but the magnons, and then add up to: V −17.1 meV. In the model, parallel spins lie 48 meV per spin below this order, with the structure held.", "Cooled in UppASD, the model ends in another collinear order, 48 meV per spin below this order. In that state the V–V pairs at 3.04 Å that are opposed in this order have a mean cosine of +1.00, and the V–V pairs at 6.13 Å that are opposed in this order have a mean cosine of +1.00.", "In a classical Monte Carlo (UppASD) the cooled state orders at 154 K, against 307 K in mean field. Since that state isn't the collinear order that was calculated, neither of its temperatures is given as a value. Couplings from small turns may not hold so far from the calculated order, so they suggest only that turning some spins would lower it.", "The response is on a k-mesh of 64 points, with a smearing of 0.05 eV.", "The remaining notes are on the crystal's structure and ground state.", "In its magnetic order, a distortion strains the crystal by up to 1.1% and shifts atoms by up to 0.04 Å, which is averaged out in the structure that is given.", "Calculated moments can open a gap as narrow as this crystal's in one that is really a metal, as r²SCAN's do in TaSe₂, though a real gap may also be wider."]}, "run_times": {"this_property": ["r²SCAN single point (26 atoms, 36 k-points, spin-polarised, light settings): 27 s on 4 vCPUs (AMD EPYC).", "r²SCAN single point with exchange couplings (26 atoms, 64 k-points, spin-polarised): 4.5 min on 16 vCPUs (Intel Xeon).", "UppASD, classical Heisenberg Monte Carlo temperature scan with the model's ground state and spin waves (8 spins and 744 couplings per cell, supercells of some thousands of spins): 3.3 min on 2 vCPUs (AMD EPYC).", "Together these used 81 vCPU-minutes."]}}